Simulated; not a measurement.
{"formula": "Ca4AgGa", "space_group": "P4/mmm", "property": "Bader charges", "method": {"name": "r²SCAN, with Bader's analysis of the density", "program": "our DFT code", "known_error": "In our tests on over 100 crystals, our DFT code's and VASP's mean charges of an element differed by 0.01 e in the median, and by about 0.3 e at most, in perchlorates, where our DFT code's match a calculation with all the electrons."}, "notes": ["Sites are numbered by element in the order of the structure's list, and are given only where an element's atoms differ by 0.05 e or more.", "A Bader charge is not an oxidation state: in a salt it's usually smaller, and in an alloy it also counts how the atoms share the space.", "Our own script averages the atoms' charges, and gives any maximum of the density on a bond between two like atoms of a non-metal or metalloid to those atoms.", "Electrons between the atoms, as in an electride, count as an atom's unless the density has a maximum there."], "values": {"mean_charges_e": {"Ca": 1.15, "Ag": -2.46, "Ga": -2.15}, "charges_of_unlike_sites_e": {"Ca1": 1.19, "Ca2": 1.12}, "mean_basin_volumes_Å3": {"Ca": 19.9, "Ag": 55.2, "Ga": 48.4}}, "structure": {"cell": {"a": 3.686, "c": 13.485}, "sites": [["Ca", "2g", 0, 0, 0.3679], ["Ca", "2h", 0.5, 0.5, 0.1347], ["Ag", "1a", 0, 0, 0], ["Ga", "1d", 0.5, 0.5, 0.5]], "relaxed_in": "r²SCAN", "starting_structure": "a calculated one from the Alexandria database"}, "ground_state": {"method": "r²SCAN", "program": "our DFT code", "energy_above_hull_meV_per_atom": 52, "magnetic_order": "none"}, "run_times": {"this_property": ["Our DFT code, r²SCAN single point with Bader charges (6 atoms, 484 k-points): 16 s on 4 vCPUs (AMD EPYC)."]}}